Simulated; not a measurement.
{"formula": "Ni5O6", "space_group": "C2/m", "property": "relaxed structure and formation energy", "method": {"name": "r²SCAN+U (U = 2.4 eV on Ni)", "program": "dft", "known_error": "On oxides and halides with a U in our tests, it missed measured formation enthalpies by 0.03 eV per atom and volumes by 1% on average. Its competing phases and elements may have used any of our builds. Put on one zero, their energies agreed within 0.13 meV per atom in nine of ten, but about one magnetic run in fifty ended in another state."}, "notes": ["A learned potential took the relaxation's first steps, and DFT finished it. No distortion of lower symmetry was looked for, except any that an order of spins or orbitals brings, so the crystal may be unstable against one.", "The hull is built from a list of measured and predicted phases of these elements, in the same method. Most of those were relaxed by a learned potential and then loosely by DFT, which in a few left the potential's cell as it was.", "The energies of the metals with a U, and of O₂, F₂ and Cl₂, each have a shift that is fitted to measured formation enthalpies.", "A label such as Ni1 counts that element's sites, in the structure's order.", "The formation energy is relative to Ni's fitted energy and O₂'s fitted energy.", "Our list of phases has no other structure of this formula, so none was compared.", "The relaxed crystal is itself among the listed phases, one from the Materials Project.", "In our tests on oxides of divalent Mn or Ni, the gap in r²SCAN with a U was mostly too narrow, by up to 1.8 eV.", "r²SCAN+U can choose the wrong magnetic order, or give one to a crystal that really has none."], "caution": "Some of these results are doubtful; see the notes after them.", "structure": {"cell": {"a": 5.126, "b": 8.653, "c": 5.108, "beta": 111.01}, "sites": [["Ni", "2a", 0, 0, 0], ["Ni", "4g", 0, 0.3393, 0], ["Ni", "4h", 0, 0.1694, 0.5], ["O", "4i", 0.2571, 0, 0.7788], ["O", "8j", 0.2215, 0.1848, 0.2335]], "relaxed_in": "r²SCAN+U (U = 2.4 eV on Ni)", "before_relaxation": {"source": "a calculated one from the Materials Project", "space_group": "C2/m", "cell": {"a": 5.082, "b": 8.675, "c": 5.056, "beta": 110.63}, "sites": [["Ni", "2a", 0, 0, 0], ["Ni", "4g", 0, 0.3396, 0], ["Ni", "4h", 0, 0.1674, 0.5], ["O", "4i", 0.2477, 0, 0.7731], ["O", "8j", 0.225, 0.1841, 0.2359]]}}, "values": {"formation_energy_eV_per_atom": -1.08, "energy_above_hull_meV_per_atom": 55, "band_gap_eV": 0.32, "gap_is_direct": false, "least_direct_gap_eV": 0.67, "density_g_per_cm3": 6.12, "volume_Å3_per_atom": 9.61, "magnetic_order": "ferrimagnetic", "kind_of_order_is_decided_in_this_method": false, "net_moment_μB_per_formula_unit": 2.0, "dimensions_of_bonding": 3, "is_polar": false, "nearest_neighbours_Å": {"Ni–O": 1.88}, "neighbours": {"Ni1": "6 O (2 at 2.02 and 4 at 2.07 Å) [NiO₆ octahedron, angles 79 to 101°]", "Ni2": "6 O (2 at 1.88, 2 at 1.94 and 2 at 2.17 Å) [NiO₆ octahedron, uneven bonds, angles 85 to 99°]", "Ni3": "6 O (2 at 2.02, 2 at 2.07 and 2 at 2.14 Å) [NiO₆ octahedron, angles 82 to 103°]", "O1": "5 Ni (2 at 1.94, 1 at 2.02 and 2 at 2.14 Å)", "O2": "5 Ni at 1.88 to 2.17 Å"}, "shortest_distances_of_other_pairs_Å": {"Ni–Ni": 2.78}, "lowest_mixture_of_other_formulas": [{"formula": "Ni7O8", "space_group": "Fm-3m", "share_of_atoms": 0.974, "formation_energy_eV_per_atom": -1.166, "structure_is_from": "our own calculations"}, {"formula": "O2", "share_of_atoms": 0.026}], "energy_above_that_mixture_meV_per_atom": 55}, "notes_on_the_results": {"notes": ["Through their 6 O, Ni1 and Ni2 each share edges with 10 Ni, and corners with 4 Ni (Ni–O–Ni 168 to 174°). Through its 6 O, Ni3 shares edges with 9 Ni, and corners with 6 Ni (Ni–O–Ni 168 to 174°).", "The magnetic order is undecided, since most of the net moment is that of Ni spins, alone or in chains or layers, on which the other spins' couplings largely cancel, and no order was obtained that differs only in that these alternate.", "Occupations of the d shells' natural orbitals, out of 1 for each spin, with U = 2.4 eV on Ni: Ni1, majority 1.00 × 3, 0.99 × 2 and minority 1.00, 0.99 × 2, 0.17, 0.14; Ni2, majority 1.00 × 3, 0.99, 0.65 and minority 1.00 × 3, 0.33, 0.22; Ni3, majority 1.00 × 3, 0.98 × 2 and minority 1.00 × 2, 0.99, 0.17, 0.14.", "The electrons with a U may settle in several states, and this is the lowest that a search found in this cell.", "The band gap is indirect, from a point near k = (0.3, 0.97, −0.17) to the zone-boundary point k = (0, 1, 0.5). Both edges of the gap belong to the majority spin. The least direct gap within one spin lies at the zone-boundary point k = (0.5, 0.5, 0). Here k is in the reciprocal axes of the conventional cell."]}, "run_times": {"relaxation_and_ground_state": ["r²SCAN+U single point, 7 runs (11 atoms): from 10 s (60 k-points, spin-polarised, light settings) to 16 s (84 k-points, spin-polarised) on 4 vCPUs (AMD EPYC), summing to 88 s.", "r²SCAN+U single point, 39 runs (spin-polarised): from 7 s (11 atoms, 288 k-points, light settings) to 23 s (11 atoms, 768 k-points) on 16 vCPUs (AMD EPYC), summing to 9.3 min.", "r²SCAN+U search for the lowest filling of the orbitals, 3 runs (11 atoms, 3×3×3 k-mesh, spin-polarised, light settings): 12 to 49 s each on 4 vCPUs (AMD EPYC), summing to 89 s.", "r²SCAN+U relaxation, 4 runs (spin-polarised): from 17 s (11 atoms, 192 k-points, 10 steps) to 35 s (11 atoms, 360 k-points, 10 steps) on 16 vCPUs (AMD EPYC), summing to 1.7 min.", "r²SCAN+U single point with band energies, 3 runs (11 atoms, 360 k-points, spin-polarised): from 17 s (bands at 17 k-points) to 31 s (bands at 369 k-points) on 16 vCPUs (AMD EPYC), summing to 68 s.", "Together these used 3.4 vCPU-hours."]}}